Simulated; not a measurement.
{"title": "Diffusion of Ga through Ru₂Al₃, by Al vacancies", "series": ["Ga in intermetallic compounds, on a host atom's site", "Guests in Ru₂Al₃, on the Al site"], "method": "Plane-wave PAW DFT in our DFT code, in a neutral periodic cell of the ideal crystal, of fixed size, at 0 K, with no zero-point energy or spin–orbit coupling. The learned potential PET-MAD-S 1.6 proposed starting structures, and gives none of the values. r²SCAN relaxed them with quicker settings: a 2×2×2 k-mesh, a smearing of 0.2 eV, coarser grids, larger cores for a host's late metals, and plane waves that fade out around 390 eV. r²SCAN's energies are single points at those structures, on a 5×5×5 mesh (interpolated from a coarser one) with that cutoff at 450 eV and a search for lower electronic and magnetic states, and are extrapolated from a smearing of 0.1 eV to none. PBEsol, RPBE and optB86b-vdW gave single points on the coarse mesh, with spin only where r²SCAN has moments and with those structures stretched to each one's own lattice, and take r²SCAN's correction for the mesh.", "search": "The potential found 26 forms and tried 71 paths between them. r²SCAN then made 28 relaxations, screened the saddles that could matter by single points, and made 5 climbing-image elastic bands, from bent starts. No saddle's vibrations were calculated. The search allows one vacancy, within 5.0 Å of the guest, and at most one host atom on a wrong site, so it leaves out clusters of vacancies. This is diffusion through the perfect lattice, while in a real film grain boundaries are often much faster.", "definitions": "The migration barrier is the highest saddle of the lowest path found on which the guest can travel without end, over the defect's lowest form. The pair has to travel as a whole, so the vacancy must also get round the guest, or leave it and come back. A binding energy is positive where the two attract. The activation energies are the highest saddle over the lone guest on its site, with and without the cost of making the vacancy, and hold at low temperature while few guests are paired. But where a vacancy costs less than the binding energy, most guests on these sites are paired in equilibrium, so the one with equilibrium vacancies counts from the pair, and equals the migration barrier. Clusters aren't allowed for. A guest that prefers another sort of site has to pay that difference too. A removed host atom goes to a reservoir at either of two limits. Each is where the host meets that pure element (hexagonal close-packed Ru; face-centred cubic Al) or, if that comes first, where the other element's vacancies cost nothing. Each method has its own limits, which are named as in r²SCAN. These are outer bounds, which ignore antisites, the host's other compounds and any that the guest would form. A relaxation volume is by how much the defect would swell the crystal at a fixed shape (which the bulk modulus also assumes), and directions are on the conventional cell's three axes.", "known_errors": "Against measurements, the main method's activation energies with equilibrium vacancies, taken at a pure element's chemical potential or midway between the two and not at these records' narrower limits, were 51% off on average (2.25 eV, and at worst 101% too high, for Mo in MoSi₂) for 10 cases in TiC, ZrC, NbC, NiAl, MoSi₂, TiSi₂, CoSi₂ and TiN, and 9 were too high. That misses our mark for the values. The other functionals erred alike. The cell's size and the search's limits explain a part. The rest, which wasn't tested, is probably that real samples are off stoichiometry, and diffuse by clusters of defects or along boundaries. So diffusion in a real film may be many decades faster. The barrier wasn't checked apart from the other terms. In tests, a final mesh 1.6 times as dense moved 9 barriers by 0.01 eV on average (0.4% of their size, and 0.03 eV at most), and 21 vacancies' formation energies by 0.03 eV on average (1.4% of their size, and 0.13 eV at most). Cells of twice the size moved 14 barriers by 0.09 eV on average (3.0% of their size, and 0.39 eV at most), and 12 vacancies' formation energies by 0.07 eV on average (2.3% of their size, and 0.29 eV at most). VASP in our DFT code's place moved 7 barriers by 0.01 eV on average (0.3% of their size, and 0.02 eV at most), and 4 vacancies' formation energies by 0.01 eV on average (0.3% of their size, and 0.02 eV at most). The search can miss a lower path or form. Of 53 routes that a test searched again, twice as hard and with other potentials, 4 ended with a saddle or a resting form over 0.1 eV lower, and 2 with one that much higher, by up to 23% of the barrier. Binding energies are less sure in proportion. The denser mesh moved 7 of them by 0.03 eV on average (9% of their size, and 0.06 eV at most), and the larger cells moved 10 by 0.04 eV (10%, and 0.14 eV at most).", "doubts": ["Some of these results are doubtful; see the notes after them."], "host": {"name": "Ru₂Al₃", "structure": "Os₂Al₃ type", "space_group": "I4/mmm (139)", "r²SCAN lattice constants, Å": [3.077, 3.077, 14.287], "r²SCAN bulk modulus, GPa": 194, "supercell": "125 sites, at least 13.01 Å from their images", "formation energy, eV per atom": {"r²SCAN": -0.77, "PBEsol": -0.67, "RPBE": -0.67, "optB86b-vdW": -0.67}, "r²SCAN mean Bader charges, e": {"Ru": -2.96, "Al": 1.98}, "r²SCAN chemical potentials, in eV from the pure elements'": {"Ru-rich": {"Ru": 0.0, "Al": -1.28}, "Al-rich": {"Ru": -1.91, "Al": 0.0}}}, "values": {"migration barrier, eV": {"r²SCAN": 0.97, "PBEsol": 0.85, "RPBE": 0.82, "optB86b-vdW": 0.83}, "vacancy's formation energy, eV": {"against pure Al": {"r²SCAN": 3.28, "PBEsol": 3.15, "RPBE": 2.89, "optB86b-vdW": 2.98}, "Ru-rich": {"r²SCAN": 2.0, "PBEsol": 2.03, "RPBE": 1.77, "optB86b-vdW": 1.87}, "Al-rich": {"r²SCAN": 3.28, "PBEsol": 3.15, "RPBE": 2.89, "optB86b-vdW": 2.98}}, "activation energy with equilibrium vacancies, eV": {"Ru-rich": {"r²SCAN": 2.89, "PBEsol": 2.83, "RPBE": 2.53, "optB86b-vdW": 2.63}, "Al-rich": {"r²SCAN": 4.16, "PBEsol": 3.95, "RPBE": 3.65, "optB86b-vdW": 3.75}}, "binding energy of the lowest pair, eV": {"r²SCAN": 0.09, "PBEsol": 0.05, "RPBE": 0.06, "optB86b-vdW": 0.06}, "activation energy at a fixed concentration of vacancies, eV": {"r²SCAN": 0.89, "PBEsol": 0.8, "RPBE": 0.76, "optB86b-vdW": 0.77}, "the path's highest hop that moves the guest": {"in which": "the guest moves 2.31 Å", "its top over the lowest pair, eV": {"r²SCAN": 0.7, "PBEsol": 0.64, "RPBE": 0.56, "optB86b-vdW": 0.59}}, "directions": "That barrier is for travel within the (0 0 1) plane or any equivalent. A vacancy that goes further than 5.0 Å from the guest wasn't tried, and might open more directions at that barrier.", "migration barrier in all three dimensions (an upper bound), eV": {"r²SCAN": 3.51, "PBEsol": 3.42, "RPBE": 3.09, "optB86b-vdW": 3.23}, "agreement": "r²SCAN, PBEsol, RPBE and optB86b-vdW put the migration barrier from 0.82 to 0.97 eV, a spread of 15% of r²SCAN's value."}, "rates": {"about": "Each is log₁₀ of a rate in s⁻¹, as ν exp(−E/kT) with that functional's energy. ν is 5.3 THz, the frequency in a sine-shaped well of the limiting hop's r²SCAN height, length and mass. That leaves out the entropy and the number of equivalent hops, which can add two or more decades, and an error of 0.1 eV is 0.75 decades at 400 °C.", "one pair's passages over the highest saddle": {"100 °C": {"r²SCAN": -0.4, "PBEsol": 1.2, "RPBE": 1.6, "optB86b-vdW": 1.6}, "400 °C": {"r²SCAN": 5.4, "PBEsol": 6.4, "RPBE": 6.6, "optB86b-vdW": 6.5}, "800 °C": {"r²SCAN": 8.2, "PBEsol": 8.7, "RPBE": 8.9, "optB86b-vdW": 8.8}}}, "the lowest form, in r²SCAN": {"form": "The guest is on a site of Al, 0.04 Å from its centre. Empty site: Al (2.7 Å from the guest).", "guest's nearest atoms' distances, Å": {"Ru": [2.59, 2.59, 2.59, 2.59, 2.68, 2.68, 2.68, 2.68], "Al": [2.83, 3.11, 3.11, 3.11, 3.11]}, "guest's Bader charge, e": 0.33, "guest's Bader volume, Å³": 12.3, "guest's moment, μB": 0.0, "relaxation volume, Å³": -6.1, "atoms around the guest (x y z from it, Å)": "Ru -1.51 -1.51 1.46; Ru 1.51 -1.51 1.46; Ru -1.51 1.51 1.46; Ru 1.51 1.51 1.46; Ru -1.54 -1.54 -1.57; Ru 1.54 -1.54 -1.57; Ru -1.54 1.54 -1.57; Ru 1.54 1.54 -1.57; Al 0.00 0.00 -2.83; Al -3.11 0.00 -0.05; Al 0.00 -3.11 -0.05; Al 3.11 0.00 -0.05; Al 0.00 3.11 -0.05"}, "the highest saddle, in r²SCAN": {"on a hop in which": "an atom of Al moves 2.46 Å", "that atom's nearest atoms' distances, Å": {"Ru": [2.45, 2.46, 3.07, 3.08, 3.08, 3.1], "Ga": [2.56], "Al": [2.59, 2.59, 2.6]}, "guest's nearest atoms' distances, Å": {"Ru": [2.5, 2.53, 2.54, 2.61, 2.76], "Al": [2.56, 2.65, 2.66, 2.76, 2.83, 2.96, 3.06, 3.12]}, "guest's Bader charge, e": -0.06, "guest's Bader volume, Å³": 13.7, "guest's moment, μB": 0.0, "relaxation volume, Å³": -5.9, "atoms around the guest (x y z from it, Å)": "Ru -1.51 1.51 1.31; Ru 1.61 -1.51 1.23; Ru -1.51 -1.57 1.30; Al 2.33 0.73 -0.75; Ru 1.56 1.51 1.45; Al -1.51 1.51 -1.56; Al -1.49 -1.57 -1.55; Al 1.60 -1.62 -1.56; Ru 0.09 -0.01 -2.76; Al 0.01 -0.06 2.83; Al 0.12 2.96 0.00; Al -3.06 -0.04 0.05; Al 0.04 -3.11 0.05"}, "path": {"about": "Energies here are r²SCAN's with the quicker settings, over form A, which is the lowest with the final ones. These hops can be repeated without end, and each round advances the guest by 1.54 Å along [0 1 0] on average.", "forms": {"A": {"energy, eV": 0.0, "form": "The guest is on a site of Al, 0.04 Å from its centre. Empty site: Al (2.7 Å from the guest)."}, "B": {"energy, eV": 0.04, "form": "The guest is on a site of Al, 0.05 Å from its centre. Empty site: Al (3.0 Å from the guest)."}, "C": {"energy, eV": 0.05, "form": "The guest is on a site of Al, 0.19 Å from its centre. Empty site: Al (2.5 Å from the guest)."}}, "hops": [{"from": "B", "to": "C", "in which": "an atom of Al moves 2.46 Å", "top, eV": 0.99}, {"from": "C", "to": "C", "in which": "the guest moves 2.31 Å", "top, eV": 0.73}, {"from": "C", "to": "B", "in which": "an atom of Al moves 2.46 Å", "top, eV": 0.99}]}, "notes_on_the_results": {"doubts": ["A host atom's hop limits the path, and atoms can take wrong sites well under its top. Cycles with two host atoms on wrong sites weren't tried, so the barrier is an upper bound."]}, "run_times": ["r²SCAN relaxation of the perfect supercell, in our DFT code (125 atoms): 48 s on 16 vCPUs (AMD EPYC).", "r²SCAN single points at the full cutoff, on the fine mesh with a search for lower electronic states, and on the coarse mesh, in our DFT code, 8 runs (124 to 125 atoms): 29 to 38 s each on one H100.", "single points in PBEsol, RPBE, optB86b-vdW, in our DFT code, 4 runs (124 to 125 atoms): 10 to 26 s each on one H100.", "relaxations of a reference crystal or molecule in each functional, in our DFT code, 8 runs (1 to 8 atoms): 5 to 183 s each on 8 vCPUs (AMD EPYC).", "a search for forms and paths with the learned potential PET-MAD-S 1.6, which only proposes structures (124 atoms): 809 s on 8 vCPUs (Intel Xeon).", "a stretch of the search for the lowest path, which is many r²SCAN relaxations and elastic bands, in our DFT code (124 atoms): 177 s on one H100.", "a search for single sites' forms with the learned potential PET-MAD-S 1.6, which only proposes structures, 2 runs (124 to 125 atoms): 138 to 643 s each on 4 vCPUs (AMD EPYC).", "r²SCAN relaxations of one site, in our DFT code, 2 runs (124 to 125 atoms): 127 to 258 s each on 8 vCPUs (AMD EPYC, AMD EPYC 9755)."]}